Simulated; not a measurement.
{"formula": "Rb3AgZn2F9", "space_group": "P-3m1", "property": "relaxed structure and formation energy", "method": {"name": "r²SCAN", "program": "dft", "known_error": "On oxides and halides in our tests, it missed measured formation enthalpies by 0.07 eV per atom and volumes by 1% on average. Its competing phases and elements may have used any of our builds. Put on one zero, their energies agreed within 0.13 meV per atom in nine of ten, but about one magnetic run in fifty ended in another state."}, "notes": ["A learned potential took the relaxation's first steps, and DFT finished it. No distortion of lower symmetry was looked for, except any that an order of spins or orbitals brings, so the crystal may be unstable against one.", "The hull is built from a list of measured and predicted phases of these elements, in the same method. Most of those were relaxed by a learned potential and then loosely by DFT, which in a few left the potential's cell as it was.", "In our tests the cohesive energies of 22 transition metals missed by 0.4 eV per atom on average, and a compound carries its elements' errors in proportion.", "The states at the Fermi level are averaged over about 0.1 eV.", "A label such as Rb1 counts that element's sites, in the structure's order.", "The formation energy is relative to bcc Rb, fcc Ag, hcp Zn and F₂ molecules.", "Our list of phases has no other structure of this formula, so none was compared.", "Without a U, r²SCAN can turn an insulating oxide or halide with moments into a metal.", "r²SCAN can give a metal moments that are too large, or that the real one lacks, and can choose the wrong order."], "caution": "Some of these results are doubtful; see the notes after them.", "values": {"formation_energy_eV_per_atom": -2.549, "energy_above_hull_meV_per_atom": 18, "cohesive_energy_eV_per_atom": 3.61, "band_gap_eV": 0.0, "states_at_fermi_level_per_eV_per_atom": 0.17, "unenhanced_sommerfeld_coefficient_mJ_per_K2_per_mol_of_atoms": 0.4, "density_g_per_cm3": 5.01, "volume_Å3_per_atom": 14.72, "magnetic_order": "ferromagnetic", "kind_of_order_is_decided_in_this_method": false, "net_moment_μB_per_formula_unit": 1.0, "dimensions_of_bonding": 3, "is_polar": false, "nearest_neighbours_Å": {"Zn–F": 2.01, "Ag–F": 2.23, "Rb–F": 2.94}, "neighbours": {"Rb1": "12 F (6 at 2.94 and 6 at 2.96 Å) [RbF₁₂ cuboctahedron]", "Rb2": "12 F (6 at 2.96, 3 at 2.98 and 3 at 2.99 Å) [RbF₁₂ cuboctahedron]", "Ag": "6 F at 2.23 Å [AgF₆ octahedron]", "Zn": "6 F (3 at 2.01 and 3 at 2.05 Å) [ZnF₆ octahedron]", "F1": "2 Zn at 2.05 Å (180° apart) and 4 Rb (2 at 2.96 and 2 at 2.99 Å)", "F2": "1 Zn at 2.01 Å, 1 Ag at 2.23 Å (Zn–F–Ag 180°) and 4 Rb (1 at 2.94, 2 at 2.96 and 1 at 2.98 Å)"}, "shortest_distances_of_other_pairs_Å": {"Rb–Zn": 3.58, "Rb–Ag": 3.62}, "lowest_mixture_of_other_formulas": [{"formula": "RbZnF3", "space_group": "Pm-3m", "share_of_atoms": 0.667, "formation_energy_eV_per_atom": -2.817, "structure_is_by_analogy": true}, {"formula": "RbAgF3", "space_group": "I4/mcm", "share_of_atoms": 0.333, "formation_energy_eV_per_atom": -2.067, "structure_is_from": "the Materials Project"}], "energy_above_that_mixture_meV_per_atom": 18}, "structure": {"cell": {"a": 5.918, "c": 7.28}, "sites": [["Rb", "1a", 0, 0, 0], ["Rb", "2d", "1/3", "2/3", 0.3365], ["Ag", "1b", 0, 0, 0.5], ["Zn", "2d", "1/3", "2/3", 0.8442], ["F", "3e", 0.5, 0, 0], ["F", "6i", 0.1754, 0.8246, 0.6802]], "relaxed_in": "r²SCAN", "before_relaxation": {"source": "a calculated one from the Alexandria database", "space_group": "P-3m1", "cell": {"a": 6.036, "c": 7.424}, "sites": [["Rb", "1a", 0, 0, 0], ["Rb", "2d", "1/3", "2/3", 0.3368], ["Ag", "1b", 0, 0, 0.5], ["Zn", "2d", "1/3", "2/3", 0.8439], ["F", "3e", 0.5, 0, 0], ["F", "6i", 0.1754, 0.8246, 0.6801]]}}, "notes_on_the_results": {"notes": ["Through its 6 F, Ag shares corners with 6 Zn. Through its 6 F, Zn shares corners with 3 Ag and 3 Zn (Zn–F–Zn 180°). That count leaves out Rb.", "The magnetic order is undecided, since the lowest states are too close to rank with confidence.", "The Ag ions lie on a symmetry axis and, by a rough count from the net moment, may have their d level partly filled. Uniform strains that split it led to no clearly lower state, but no run started from a Jahn–Teller distortion that alternates from ion to ion. So r²SCAN could have missed a gap that needs such a distortion, or an order of the orbitals or charges.", "Its Fermi level lies about 0.3 eV below a gap of about 3.6 eV, with 1 hole between them for every 15 atoms."]}, "run_times": {"relaxation_and_ground_state": ["The learned potential PET-MAD, first guess at the structure, which DFT may not use (15 atoms): 15 s on 4 vCPUs (AMD EPYC).", "r²SCAN single point, 4 runs (15 atoms): from 18 s (144 k-points, light settings) to 29 s (144 k-points, spin-polarised, light settings) on 4 vCPUs (Intel Xeon), summing to 94 s.", "r²SCAN single point, 10 runs (spin-polarised): from 5 s (30 atoms, 72 k-points, light settings) to 67 s (60 atoms, 60 k-points, light settings) on 16 vCPUs, summing to 3.5 min.", "r²SCAN relaxation (15 atoms, 240 k-points, spin-polarised, 5 steps): 7 s on 16 vCPUs (AMD EPYC).", "r²SCAN single point with band energies, 4 runs (15 atoms, 486 k-points, spin-polarised): from 7 s (bands at 4 k-points) to 26 s (bands at 18 k-points) on 16 vCPUs, summing to 59 s.", "Together these used 81 vCPU-minutes."]}}